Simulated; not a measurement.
{"formula": "Ir(SO4)2", "space_group": "C2/m", "property": "electronic permittivity and Born charges", "method": {"name": "HSE06 perturbation theory, with the ions held, on the structure from r²SCAN+rVV10, in its magnetic order", "program": "dft", "known_error": "In our tests of HSE06 on 15 magnetic insulators, beside four in which it gave no value or didn't finish, the electronic permittivity was typically 6% from the measured one, and no crystal's mean error was much over 10%, except in two compounds of Eu, whose values were 20 and 51% too high, but no tested crystal was made of layers or chains or had a moment on a 4d or 5d metal."}, "notes": ["The indices and the reflectance, at normal incidence, hold well below the gap and above the vibrations, and the polarisability is by Clausius and Mossotti's relation. A single permittivity is a mean over directions, and the single index and the reflectance follow from the mean electronic permittivity. The principal indices are listed lowest first, and the birefringence is their spread.", "Tensors have x along a and y in the plane of a and b, and a Born tensor is that of the atom at its site's listed position, with a row for each direction of the field. An element's sites are numbered in the structure's order.", "The values leave out spin–orbit coupling.", "The remaining notes are on the crystal's structure and ground state.", "Without a U, the gap in r²SCAN+rVV10 of a compound with moments on an open d shell can be several times too narrow.", "The magnetic orders were compared without spin–orbit coupling, which is strong on Ir, and can change which is lowest.", "r²SCAN+rVV10 can choose the wrong magnetic order, or give one to a crystal that really has none."], "caution": "Some of these results are doubtful; see the notes after them.", "structure": {"cell": {"a": 9.508, "b": 6.606, "c": 4.564, "beta": 100.96}, "sites": [["Ir", "2a", 0, 0, 0], ["S", "4i", 0.1981, 0, 0.6572], ["O", "4i", 0.1717, 0, 0.3186], ["O", "4i", 0.3482, 0, 0.76], ["O", "8j", 0.1161, 0.175, 0.7658]], "relaxed_in": "r²SCAN+rVV10", "starting_structure": "a calculated one from the Alexandria database"}, "values": {"electronic_permittivity": 3.33, "refractive_index": 1.82, "principal_refractive_indices": [1.489, 1.82, 2.109], "birefringence": 0.62, "reflectance_below_the_gap": 0.085, "electronic_polarisability_Å3_per_formula_unit": 14.7, "electronic_permittivity_tensor": [[3.4, 0, -0.3], [0, 2.22, 0], [-0.3, 0, 4.36]], "born_charges_e": [{"site": "Ir", "mean": 3.57, "tensor": [[4.03, 0, -0.82], [0, 1.16, 0], [-0.12, 0, 5.53]]}, {"site": "S", "mean": 3.8, "tensor": [[3.75, 0, -0.19], [0, 1.84, 0], [-1.73, 0, 5.8]]}, {"site": "O1", "mean": -1.86, "tensor": [[-0.96, 0, -0.56], [0, -0.47, 0], [-0.73, 0, -4.14]]}, {"site": "O2", "mean": -1.13, "tensor": [[-1.56, 0, -0.25], [0, -0.65, 0], [0.01, 0, -1.2]]}, {"site": "O3", "mean": -1.3, "tensor": [[-1.63, -0.07, 0.71], [-0.04, -0.66, 0.02], [1.26, -0.06, -1.61]]}]}, "ground_state": {"method": "r²SCAN+rVV10", "program": "dft", "energy_above_hull_meV_per_atom": 20, "magnetic_order": "antiferromagnetic"}, "notes_on_the_results": {"notes": ["Where the gap without exact exchange is narrow or closed, as it is here, HSE06's electronic permittivity can be far off.", "The structure's stability wasn't tested in HSE06. In PBEsol+U a vibration at Γ is imaginary, at 229i cm⁻¹."]}, "run_times": {"this_property": ["HSE06 single point (22 atoms, 36 k-points, spin-polarised): 65 s on 16 vCPUs (Intel Xeon).", "HSE06 DFPT permittivity and Born charges with their ground state (22 atoms, 36 k-points, further k-points of its own for the field's response, spin-polarised): 8.0 min on 32 vCPUs (Intel Xeon).", "Together these used 4.5 vCPU-hours."]}}